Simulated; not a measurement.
{"formula": "Pd3CuAg", "space_group": "P-1", "property": "electric field gradients and quadrupole couplings", "method": {"name": "r²SCAN", "program": "our DFT code", "known_error": "In our tests on 74 crystals, 83 quadrupole couplings of various elements lay typically 10% from the measured ones, and within 25% four times in five, though small ones can be far off."}, "notes": ["The gradients are for atoms at rest. Vzz is the tensor's principal value of largest size. A coupling is the size of eQVzz/h, for the isotope's tabulated quadrupole moment Q (Stone, IAEA, INDC(NDS)-0833, 2021). A site's number counts its element's sites in the structure's order."], "caution": "Some of these results are doubtful; see the notes after them.", "values": {"sites": {"Pd1": {"Vzz_1e21_V_per_m2": -1.16, "asymmetry": 0.26, "isotope": "105Pd", "quadrupole_coupling_size_MHz": 18.5, "highest_NQR_line_MHz": 5.47}, "Pd2": {"Vzz_1e21_V_per_m2": -1.09, "asymmetry": 0.19, "isotope": "105Pd", "quadrupole_coupling_size_MHz": 17.4, "highest_NQR_line_MHz": 5.17}, "Pd3": {"Vzz_1e21_V_per_m2": 1.23, "asymmetry": 0.74, "isotope": "105Pd", "quadrupole_coupling_size_MHz": 19.6, "highest_NQR_line_MHz": 5.41}, "Cu": {"Vzz_1e21_V_per_m2": 1.02, "asymmetry": 0.15, "Vzz_axis": "at 87° to its shortest bond (to Pd)", "isotope": "63Cu", "quadrupole_coupling_size_MHz": 5.44, "highest_NQR_line_MHz": 2.73}, "Ag": {"Vzz_1e21_V_per_m2": 1.09, "asymmetry": 0.63}}}, "structure": {"cell": {"a": 4.764, "b": 4.778, "c": 7.263, "alpha": 108.63, "beta": 103.04, "gamma": 99.55}, "sites": [["Pd", "2i", 0.0359, 0.097, 0.3369], ["Pd", "2i", 0.2569, 0.4961, 0.7609], ["Pd", "2i", 0.4316, 0.898, 0.1408], ["Cu", "2i", 0.1478, 0.2983, 0.0472], ["Ag", "2i", 0.346, 0.6976, 0.4472]], "relaxed_in": "r²SCAN", "starting_structure": "a calculated one from the Alexandria database"}, "ground_state": {"method": "r²SCAN", "program": "our DFT code", "energy_above_hull_meV_per_atom": 30, "magnetic_order": "none"}, "notes_on_the_results": {"notes": ["By Löwdin's projections, Cu's d orbitals hold 9.79 electrons, and dxy + dx²−y² − (dxz + dyz)/2 − dz² is 0.00, with z along the axis of Vzz. These counts move charge from anions to cations, so they compare only between sites with like neighbours, and to about 0.03 electron. A positive imbalance makes Vzz more positive, but uneven p orbitals, which aren't counted, often outweigh it.", "The gradient at Pd1, Pd2 and Pd3 is what is left of large parts that cancel. In our repeats of gradients over 0.3 × 10²¹ V/m² that passed our other checks, our DFT code's and VASP's sizes differed by over a quarter at 3 of 36 sites of Pd and 12 of 55 of Pt.", "At Pd1, Pd2, Pd3 and Ag, a coarser mesh of k-points may change the gradient by up to a quarter, or by 0.04 × 10²¹ V/m² where it is small."]}, "run_times": {"this_property": ["Our DFT code, r²SCAN single point with electric field gradients, 2 runs (10 atoms): 61 s (1,536 k-points) and 1.9 min (3,080 k-points) on 16 vCPUs (AMD EPYC).", "Our DFT code, r²SCAN single point (10 atoms, 672 k-points): 40 s on 16 vCPUs (AMD EPYC).", "Together these used 57 vCPU-minutes."]}}